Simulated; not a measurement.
{"formula": "BaRh2InGa", "space_group": "P4/nmm", "property": "optical response and colour of a metal", "method": {"name": "r²SCAN", "program": "dft", "known_error": "In our tests on 21 metals, its reflectance near 633 nm missed the measured one by 4 percentage points in the median, but by 19 to 28 in copper, TiN and AuAl₂, and in an earlier test by 38 in VN."}, "notes": ["The spectrum is that of independent particles, without local fields or spin–orbit coupling. The free electrons' damping isn't calculated, but taken as 0.1 eV. The transitions between bands are smeared by 0.1 eV, and their lifetimes, which would smooth peaks and dips, are left out.", "A reflectance is a flat surface's at normal incidence, and the colour is that of its mirror reflection in daylight. They and ε are means over polarisations. The film is free-standing and has that mean ε, and the sunlight is AM1.5G. The sphere is far smaller than the wavelength, and a value for a range is a mean over photon energy.", "The lowest plasmon is taken as the first energy at which ε₁ rises through zero with an ε₂ under 2, or under 5 if that zero is sharp. The strongest peak of energy loss can lie far higher. Over 8 eV ε₁ often grazes zero, so the plasmon can be many eV wide, and another zero could have counted. Its energy hasn't been tested against measurement."], "structure": {"origin_choice": 2, "cell": {"a": 4.477, "c": 10.755}, "sites": [["Ba", "2c", 0.25, 0.25, 0.2312], ["Rh", "2a", 0.75, 0.25, 0], ["Rh", "2c", 0.25, 0.25, 0.6459], ["In", "2b", 0.75, 0.25, 0.5], ["Ga", "2c", 0.25, 0.25, 0.8921]], "relaxed_in": "r²SCAN", "starting_structure": "a calculated one from the Open Quantum Materials Database"}, "values": {"unscreened_plasma_energy_of_free_electrons_eV": 3.07, "least_unscreened_plasma_energy_over_polarisations_eV": 2.2, "polarisation_of_plasmon_and_onset": "across c", "lowest_plasmon_eV": 11.12, "interband_onset_eV": null, "reflectance_percent": {"450 nm": 55, "550 nm": 54, "633 nm": 58, "650 nm": 59}, "permittivity_at_633_nm": {"ε1": -4.8, "ε2": 17}, "interband_ε2": {"0.5 eV": 73, "0.75 eV": 45, "1 eV": 41, "1.25 eV": 33, "1.5 eV": 25, "2 eV": 17, "3 eV": 8.8, "5 eV": 4.1}, "plasmonic_quality_−ε1/ε2_at_633_nm": 0.28, "colour_CIELAB": {"L*": 79, "a*": 2, "b*": 1, "C*": 2}, "sunlight_absorbed_by_an_opaque_piece_percent": 40, "daylight_through_a_10_nm_film_percent": 28, "width_of_hyperbolic_range_eV": 0.0, "absorption_of_a_small_sphere_in_water_um2_per_um3": {"400 to 700 nm": 21, "700 to 1350 nm": 4.9}, "mean_interband_ε2_from_800_to_2500_nm": 40}, "ground_state": {"method": "r²SCAN", "program": "dft", "energy_above_hull_meV_per_atom": 43, "magnetic_order": "none"}, "notes_on_the_results": {"notes": ["The free electrons' plasma energy is 3.07 eV (3.4 across c and 2.2 along c). The plasmon is given for light polarised across c, where the crystal conducts best. That polarisation's ε₁ first rises through zero at 0.81 eV, but with an ε₂ of 26 that is too damped to count as a plasmon. The lowest zero that is sharp, or has little loss, is the plasmon at 11.12 eV.", "Up to 8 eV, the mean ε₂ of the transitions between bands has a local peak of 5.3 at 7.5 eV. For light polarised across c, the ε₂ of the transitions between bands is already over 1 at 0.3 eV, the lowest energy that is looked at, so no onset is given. A clear window, in which it stays under 1 just above the plasmon, is looked for only where the plasmon lies under 5 eV.", "At 633 nm, depending on the polarisation, it reflects 57% across c and 60% along c, a contrast of 3 points.", "Between 0.5 and 5 eV, a small sphere of it in water absorbs with its most prominent peak at 4.84 eV, where its cross-section for each volume is 90 μm² per μm³ and ε is −1.1 + 3.4i for the polarisation that absorbs most. The sphere's plasmon needs ε₁ near −3.5 and a small ε₂.", "From 0.81 eV to 1.31 eV, ε₁ is negative for one polarisation and positive for another, and that is the widest of several such stretches. But to count as hyperbolic it has to be larger in size than ε₂ in both, and no such range is 0.05 eV wide. Within that stretch it comes nearest at 0.93 eV, where ε is 8.2 + 31i across c and −20 + 66i along c."]}, "run_times": {"this_property": ["r²SCAN single point with independent-particle optics (10 atoms, 294 k-points, 147-point k-mesh for the optics, 164 bands, k·p interpolation between the k-points): 1.8 min on 4 vCPUs (AMD EPYC)."]}}